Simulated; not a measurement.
{"formula": "Sr4Nb2O9", "space_group": "P6_3/m", "property": "point defect", "of": {"defect": "O vacancy", "site": ["O", "12i", 0.0826, 0.3501, 0.6032]}, "method": {"name": "DD-RSH-CAM supercell at one k-point, with the atoms held where r²SCAN left them after a search in PBEsol, and corrected for its size", "program": "VASP 6.6.1, with our DFT code for the band gap and the permittivities, and pydefect 0.10.1 for the correction", "known_error": "Seven anion vacancies' levels were 0.2 eV from measured ones on average."}, "notes": ["Charges from +2 to 0 were calculated, in a supercell of 90 atoms whose images lie 10.2 Å apart. There, at one mean-value k-point, away from Γ, VASP relaxed seven defect structures with PBEsol, and then, with r²SCAN, the best at each charge that the defect held. A relaxation stops, often at its first step in the second functional, once it is predicted to gain under 4 meV more in the first or 8 meV in the second, and that gain is counted. One that runs out of steps may have up to 50 meV left. The size correction (after Kumagai and Oba) uses a static permittivity of 16.5 to 19.6 by axis. Of three sites it is on the one that is lowest at a charge of +2, by 0.02 and 0.20 eV in PBEsol. Its other charges were started only there, and on another site its levels may differ. Of the nine sites that O has, only three were calculated.", "VASP then ran DD-RSH-CAM on three of the defect's structures and on the perfect cell, with the atoms held. Those are the states that were stable in r²SCAN or might become so, and the hybrid hasn't tested any other charge. The valence-band top is the perfect cell's highest level, moved by r²SCAN's step from its k-point to the true top, and the gap of 7.1 eV is DD-RSH-CAM's by our DFT code. DD-RSH-CAM's share of exact exchange falls from 100% at short range to 28% at long range, which is the inverse of the crystal's electronic permittivity, and is half way between at 0.3 Å. Where a band edge is made of d levels whose shell isn't full, DD-RSH-CAM's gap can be far too wide: by 1 to 3 eV in the monoxides from MnO to NiO (Liu et al., 2020, J. Phys.: Condens. Matter 32, 015502). In our tests it is 0.7 eV too wide in TiO₂, whose shell is empty, and in LiCoO₂, whose cobalt has no moment, it is 6.5 eV where HSE06 gives 4.2.", "Only the nearest neighbours are listed, so longer bonds may be left out.", "The remaining notes are on the crystal's structure and ground state.", "In a wide-gap oxide of Ti, V, Nb, Ta, Mo or W, the gap in r²SCAN is typically 0 to 15% below the measured edge of absorption, by our tests."], "caution": "Some of these results are doubtful; see the notes after them.", "structure": {"cell": {"a": 5.883, "c": 15.692}, "sites": [["Sr", "2a", 0, 0, 0.25], ["Sr", "2b", 0, 0, 0], ["Sr", "4f", "1/3", "2/3", 0.1389], ["Nb", "4f", "1/3", "2/3", 0.6542], ["O", "6h", 0.448, 0.0374, 0.25], ["O", "12i", 0.0826, 0.3501, 0.6032]], "relaxed_in": "r²SCAN", "starting_structure": "a calculated one from the Materials Project"}, "values": {"host_band_gap_eV": 7.13, "stable_charges": [2, 1, 0], "further_charges_may_be_stable": true, "transition_levels": [{"charges": "+2/+1", "above_valence_band_eV": 4.24, "below_conduction_band_eV": 2.89}, {"charges": "+1/0", "above_valence_band_eV": 4.94, "below_conduction_band_eV": 2.19}]}, "ground_state": {"method": "r²SCAN", "program": "our DFT code", "energy_above_hull_meV_per_atom": 0, "magnetic_order": "none"}, "notes_on_the_results": {"notes": ["As the Fermi level rises through the gap, the defect's charge goes from +2 to +1, then 0. (+2/+1) lies 4.24 eV above the valence-band top and 2.89 eV below the conduction-band bottom. (+1/0) lies 4.94 eV above the valence-band top and 2.19 eV below the conduction-band bottom. No negative state was found to be stable in the gap.", "Counting from the valence-band top, the study from r²SCAN's energies, in HSE06's gap of 5.4 eV, has (+2/+1) at 3.31 eV; (+1/0) at 3.71 eV. That puts (+2/+1) 2.10 eV and (+1/0) 1.70 eV below HSE06's conduction-band bottom.", "At a charge of +2, one O atom nearby moves 1.0 Å, to lie between two empty sites, and then has 1 Nb at 1.88 Å and 1 Sr at 2.50 Å, while 2 other O atoms move 0.5 to 0.7 Å towards the site. At a charge of +1, with one unpaired electron and 68% of the atoms' spin on one Nb, its nearest Nb (at first 1.88 Å away) moves about 0.15 Å outwards. At a charge of 0, one O atom nearby moves 1.0 Å, and then has 1 Nb at 1.89 Å and 2 Sr at 2.45 to 2.58 Å.", "At a charge of +1, DD-RSH-CAM leaves a force of 0.9 eV/Å, net of any in the perfect cell, on an atom, so that state might gain up to some tenths of an eV by relaxing.", "No run was made at a negative charge, since the search stops where PBEsol shows no level of the defect's own for more electrons, so such a state isn't ruled out.", "The remaining notes are on the crystal's structure and ground state.", "The crystal's relaxation began in space group P-1 with 30 atoms in the primitive cell, and ended within 0.03 Å of the higher symmetry of space group P6_3/m."]}, "run_times": {"this_property": ["Our DFT code, r²SCAN DFPT permittivity and Born charges with their ground state (30 atoms, 24 k-points, 32-point k-mesh for the field's response in a reduced basis): 9.1 min on 16 vCPUs (Intel Xeon).", "Our DFT code, RPA@r²SCAN dielectric matrix at one q-point with its ground state (30 atoms, 4 k-points, 1,962 empty bands, 150 eV screening cutoff): 3.0 min on 16 vCPUs (Intel Xeon).", "Our DFT code, DD-RSH-CAM single point (30 atoms, 16 k-points): 2.3 min on 16 vCPUs (AMD EPYC).", "Our DFT code, DD-RSH-CAM's screened stand-in single point with band energies (30 atoms, 16 k-points, bands at 1 k-point): 2.3 min on 16 vCPUs (AMD EPYC).", "Our DFT code, r²SCAN single point, 2 runs (30 atoms): 16 s (24 k-points) and 48 s (112 k-points) on 16 vCPUs (Intel Xeon).", "Our DFT code, HSE06 single point with band energies (30 atoms, 16 k-points, bands at 1 k-point): 4.0 min on 16 vCPUs (Intel Xeon).", "Our DFT code, r²SCAN single point with band energies (30 atoms, 50 k-points, bands at 4 k-points): 13 s on 16 vCPUs (Intel Xeon).", "Our DFT code, r²SCAN DFPT Γ-point phonons, permittivity and Born charges with their ground state (30 atoms, 24 k-points, 32-point k-mesh for the field's response in a reduced basis): 37 min on 16 vCPUs (Intel Xeon).", "pydefect, finite-size charge corrections, 10 runs: 2 to 4 s each on 4 vCPUs (AMD EPYC), summing to 26 s.", "Its runs, timed or not, include those on the perfect crystal, and the semilocal search for the defect's structures."]}}